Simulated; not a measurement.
{"formula": "CsY(BH4)4", "space_group": "I4_1/a", "property": "lattice thermal conductivity", "of": {"temperature_K": 300}, "method": {"name": "harmonic phonons by finite displacements in r²SCAN", "program": "Our DFT code for the forces and phonopy 4.13 for the interpolation, with our own scripts for the force constants and sums", "known_error": "In our tests of r²SCAN, 11 of 136 crystals with a measured structure had an imaginary mode, and in 7 crystals whose lowest mode was at 20i to 73i cm⁻¹, VASP's lay within 9 cm⁻¹ of it."}, "notes": ["The remaining notes are on the crystal's structure and ground state.", "The gap in r²SCAN is typically 20 to 30% too narrow, by our tests."], "caution": "Some of these results are doubtful; see the notes after them.", "values": {"conductivity_W_per_m_K": null}, "structure": {"origin_choice": 2, "cell": {"a": 7.576, "c": 18.629}, "sites": [["Cs", "4a", 0, 0.25, 0.125], ["Y", "4b", 0, 0.25, 0.625], ["B", "16f", 0.1124, -0.0022, 0.6962], ["H", "16f", 0.0435, 0.4712, 0.7099], ["H", "16f", 0.1203, 0.4681, 0.369], ["H", "16f", 0.1271, 0.0801, 0.9805], ["H", "16f", 0.1151, 0.446, 0.543]], "relaxed_in": "r²SCAN", "starting_structure": "a calculated one from the Materials Project"}, "ground_state": {"method": "r²SCAN", "program": "our DFT code", "energy_above_hull_meV_per_atom": 0, "magnetic_order": "none"}, "notes_on_the_results": {"notes": ["No conductivity was calculated, since the Boltzmann equation needs every phonon to be real.", "There are imaginary modes at 4 of the 4 wavevectors that were calculated. The lowest calculated mode is 133i cm⁻¹ at Γ. It has 99% of its kinetic energy on H. H moves furthest. So the crystal would distort at 0 K, unless zero-point motion prevents it. Heat can make such a structure stable, which harmonic phonons can't show."]}, "run_times": {"this_property": ["Our DFT code, r²SCAN single point, 151 runs: from 10 s (44 atoms, 4×4×4 k-mesh) to 43 s (88 atoms, 32 k-points) on 16 vCPUs (AMD EPYC), summing to 70 min.", "Our DFT code, r²SCAN DFPT permittivity and Born charges with their ground state (44 atoms, 3×3×3 k-mesh, further k-points of its own for the field's response): 14 s on 16 vCPUs (AMD EPYC).", "phonopy, phonon spectrum and thermal properties from given force constants (44 atoms): 18 s on 4 vCPUs (AMD EPYC).", "phonopy, phonon density of states from given force constants (44 atoms): 8 s on 4 vCPUs (AMD EPYC).", "Together these used 19 vCPU-hours."]}}